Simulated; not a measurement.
{"formula": "IrAsSe", "space_group": "Pca2_1", "property": "refractive index and optical absorption", "method": {"name": "r²SCAN by independent particles, moved to HSE06's gap, without excitons, local fields, phonons or spin–orbit coupling", "program": "dft", "known_error": "In our tests on 54 crystals with direct gaps over 1.2 eV, it missed the refractive index measured below the gap by 3% on average, while Abbe numbers were about a quarter too high, and absorption near the edge was often only half the measured."}, "notes": ["If p, d or f levels of Ir form a band edge, spin–orbit coupling mixes them, which can brighten a weak or forbidden transition, though not one that parity forbids.", "The onsets share the error of HSE06's gap. In our tests on nine compounds of Pd, Pt or Ir without moments, none an oxide, fluoride or chloride, HSE06 missed the measured gap by 0.3 eV on average, either way.", "Coordinates of k are in the reciprocal axes of the conventional cell.", "The remaining notes are on the crystal's structure and ground state.", "The gap in r²SCAN is typically 20 to 30% too narrow, by our tests."], "values": {"refractive_index_at_long_wavelengths": 3.67, "electronic_permittivity": 13.5, "refractive_index_at_589_nm": 4.17, "refractive_index_at_589_nm_by_polarisation": {"along a": 4.15, "along b": 4.18, "along c": 4.16}, "birefringence_at_long_wavelengths": 0.014, "birefringence_at_589_nm": 0.029, "abbe_number": null, "onset_of_direct_absorption_at_1_per_μm_eV": 2.67, "onset_above_band_gap_eV": 0.75, "onset_of_direct_absorption_at_10_per_μm_eV": 2.73, "direct_absorption_at_589_nm_per_μm": 0, "efficiency_of_an_ideal_solar_cell_0.5_μm_thick_by_direct_absorption_percent": 6.2}, "structure": {"cell": {"a": 5.971, "b": 5.987, "c": 5.964}, "sites": [["Ir", "4a", 0.006, 0.2434, 0], ["As", "4a", 0.12, 0.1269, 0.3774], ["Se", "4a", 0.1161, 0.6353, 0.113]], "relaxed_in": "r²SCAN", "starting_structure": "a calculated one from the Open Quantum Materials Database"}, "ground_state": {"method": "r²SCAN", "program": "dft", "energy_above_hull_meV_per_atom": 0, "magnetic_order": "none"}, "notes_on_the_results": {"notes": ["Every transition is moved up by 0.57 eV, which makes the least direct gap 2.67 eV, as in HSE06. The band gap in HSE06 is 1.93 eV, and without phonons nothing is absorbed between the two.", "The transition across r²SCAN's least direct gap, at a point near k = (0.35, 0.32, 0.21), is weak: its Kane energy 2|p|²/m is 0.19 eV, as a mean over polarisations (0.19 along a, 0.27 along b and 0.12 along c). The first transition at that point whose mean Kane energy is 1 eV or more lies 0.67 eV higher. But absorption is strong just above that gap, so the transition across the least direct gap doesn't describe the edge.", "Up to 10 eV, the mean ε₂, smoothed, has a peak of 25 at 3.8 eV.", "The mean index rises by 0.5944 from 656 to 486 nm, for an Abbe number of 5.3, which doesn't count, since the crystal absorbs at or near those wavelengths.", "Sunlight (AM1.5G) offers 16.3 mA/cm² above the band gap of 1.93 eV, of which a film 500 nm thick on a mirror, with no reflection at its front, absorbs 4.2 by direct transitions. With only the radiative loss of a perfect absorber with that gap, a film's efficiency would be 6.2%. With so indirect a gap a real film also absorbs with a phonon's help, as silicon does, and could be far more efficient."]}, "run_times": {"this_property": ["HSE06 single point with band energies (12 atoms, 5×5×5 k-mesh, bands at 14 k-points): 86 s on 16 vCPUs (AMD EPYC).", "r²SCAN single point with independent-particle optics, 2 runs (12 atoms, 96 k-points): 45 s (1 k-point for the optics, 39 empty bands) and 17 min (63 empty bands) on 4 vCPUs (AMD EPYC).", "Together these used 95 vCPU-minutes."]}}